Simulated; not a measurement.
{"formula": "Fe3VSb2(PO4)6", "space_group": "P1", "property": "relaxed structure and formation energy", "method": {"name": "r²SCAN+U (U = 2.5 eV on Fe and 1 eV on V)", "program": "dft", "known_error": "On oxides and halides with a U in our tests, it missed measured formation enthalpies by 0.03 eV per atom and volumes by 1% on average. Its competing phases and elements may have used any of our builds. Put on one zero, their energies agreed within 0.13 meV per atom in nine of ten, but about one magnetic run in fifty ended in another state."}, "notes": ["The values with spin–orbit coupling rest on a further run, with no atom moved and the spins started along c. All the others leave it out.", "The hull is built from a list of measured and predicted phases of these elements, in the same method. Most of those were relaxed by a learned potential and then loosely by DFT, which in a few left the potential's cell as it was.", "The energies of the metals with a U, and of O₂, F₂ and Cl₂, each have a shift that is fitted to measured formation enthalpies.", "A label such as Fe1 counts that element's sites, in the structure's order.", "The formation energy is relative to Fe's fitted energy, V's fitted energy, rhombohedral Sb, black P (measured enthalpies usually start from red P or else from white P, which lies higher) and O₂'s fitted energy.", "In our tests on oxides, the gap in r²SCAN with a U missed measured ones by 0.5 eV on average, and was about as often too wide as too narrow.", "r²SCAN+U can choose the wrong magnetic order, or give one to a crystal that really has none.", "With a U, an order of the d orbitals can distort a crystal far more than it really does."], "caution": "Some of these results are doubtful; see the notes after them.", "structure": {"cell": {"a": 8.583, "b": 8.584, "c": 8.904, "alpha": 118.64, "beta": 90.01, "gamma": 119.92}, "sites": [["Fe", "1a", 0, 0, 0], ["Fe", "1a", 0.1973, 0.3945, 0.5919], ["Fe", "1a", 0.4995, 0.0005, 0.4991], ["V", "1a", 0.6976, 0.3959, 0.0941], ["Sb", "1a", 0.3618, 0.7253, 0.0853], ["Sb", "1a", 0.8626, 0.7263, 0.5877], ["P", "1a", 0.0946, 0.8971, 0.2809], ["P", "1a", 0.3005, 0.8934, 0.7777], ["P", "1a", 0.3825, 0.4769, 0.2777], ["P", "1a", 0.5939, 0.4781, 0.7793], ["P", "1a", 0.8011, 0.1836, 0.2773], ["P", "1a", 0.884, 0.1864, 0.7798], ["O", "1a", 0.0688, 0.8929, 0.1089], ["O", "1a", 0.0711, 0.3363, 0.7692], ["O", "1a", 0.1111, 0.8875, 0.7842], ["O", "1a", 0.1515, 0.1054, 0.4522], ["O", "1a", 0.2139, 0.2849, 0.1076], ["O", "1a", 0.2605, 0.6938, 0.7659], ["O", "1a", 0.2673, 0.873, 0.2842], ["O", "1a", 0.3248, 0.885, 0.6048], ["O", "1a", 0.349, 0.4965, 0.4503], ["O", "1a", 0.4121, 0.6781, 0.2823], ["O", "1a", 0.433, 0.5051, 0.7712], ["O", "1a", 0.4576, 0.0946, 0.9476], ["O", "1a", 0.5602, 0.2815, 0.6063], ["O", "1a", 0.5638, 0.4877, 0.2648], ["O", "1a", 0.6049, 0.0175, 0.2832], ["O", "1a", 0.6434, 0.4917, 0.9499], ["O", "1a", 0.7201, 0.0483, 0.6077], ["O", "1a", 0.7754, 0.6735, 0.7852], ["O", "1a", 0.7794, 0.344, 0.2677], ["O", "1a", 0.8206, 0.0366, 0.105], ["O", "1a", 0.8518, 0.3105, 0.9515], ["O", "1a", 0.8973, 0.0097, 0.785], ["O", "1a", 0.926, 0.7067, 0.2723], ["O", "1a", 0.9541, 0.2983, 0.4477]], "relaxed_in": "r²SCAN+U (U = 2.5 eV on Fe and 1 eV on V)", "before_relaxation": {"source": "a calculated one from the Materials Project", "space_group": "R3", "cell": {"a": 8.688, "c": 21.998}, "sites": [["Fe", "3a", 0, 0, 0], ["Fe", "3a", 0, 0, 0.1979], ["Fe", "3a", 0, 0, 0.4963], ["V", "3a", 0, 0, 0.7031], ["Sb", "3a", 0, 0, 0.3487], ["Sb", "3a", 0, 0, 0.857], ["P", "9b", 0.0015, 0.7078, 0.0976], ["P", "9b", 0.0443, 0.3772, 0.2639], ["O", "9b", 0.0005, 0.1954, 0.6551], ["O", "9b", 0.0064, 0.2006, 0.5381], ["O", "9b", 0.0122, 0.8104, 0.0395], ["O", "9b", 0.0158, 0.8305, 0.7652], ["O", "9b", 0.0203, 0.1858, 0.2656], ["O", "9b", 0.1399, 0.6729, 0.8225], ["O", "9b", 0.1708, 0.4833, 0.5958], ["O", "9b", 0.1717, 0.6873, 0.0955]]}}, "values": {"formation_energy_eV_per_atom": -2.195, "energy_above_hull_meV_per_atom": 41, "band_gap_eV": 1.24, "gap_is_direct": false, "least_direct_gap_eV": 1.27, "density_g_per_cm3": 3.62, "volume_Å3_per_atom": 13.16, "magnetic_order": "ferrimagnetic", "kind_of_order_is_decided_in_this_method": true, "net_moment_μB_per_formula_unit": 3.0, "formation_energy_with_spin_orbit_eV_per_atom": -2.192, "band_gap_with_spin_orbit_eV": 1.23, "dimensions_of_bonding": 3, "is_polar": true, "nearest_neighbours_Å": {"P–O": 1.5, "Fe–O": 1.88, "V–O": 1.98, "Sb–O": 2.06}, "neighbours": {"Fe1 and Fe3": "6 O (3 at 1.88 and 3 at 2.16 to 2.18 Å) [FeO₆ octahedron, uneven bonds, angles 71 to 104°]", "Fe2": "6 O at 1.98 to 2.04 Å [FeO₆ octahedron, angles 83 to 95°]", "V": "6 O at 1.98 to 2.05 Å [VO₆ octahedron, angles 83 to 95°]", "Sb1 and Sb2": "6 O (3 at 2.06 to 2.07 and 3 at 2.80 to 2.85 Å) [distorted SbO₃ trigonal pyramid]", "P1, P2, P3, P4, P5 and P6": "4 O at 1.50 to 1.60 Å", "O1, O4, O5, O8, O9, O13, O17, O20 and O24": "1 P at 1.51 to 1.53 Å and 1 Fe at 1.88 to 1.99 Å (P–O–Fe 143 to 156°)", "O2, O6 and O11": "1 P at 1.52 Å, 1 Fe at 2.02 to 2.04 Å (P–O–Fe 141 to 143°) and 1 Sb at 2.80 to 2.82 Å", "O3, O7, O10, O15, O18 and O22": "1 P at 1.59 to 1.60 Å, 1 Sb at 2.06 to 2.07 Å and 1 Fe at 2.16 to 2.18 Å", "O12, O16 and O21": "1 P at 1.50 to 1.51 Å and 1 V at 1.98 to 2.02 Å (P–O–V 154 to 155°)", "O14, O19 and O23": "1 P at 1.51 to 1.52 Å, 1 V at 2.00 to 2.05 Å (P–O–V 142 to 144°) and 1 Sb at 2.80 to 2.85 Å"}, "shortest_distances_of_other_pairs_Å": {"Fe–Sb": 3.06, "V–Sb": 3.66}, "lowest_mixture_of_other_formulas": [{"formula": "Fe7(PO4)6", "space_group": "P-1", "share_of_atoms": 0.411, "formation_energy_eV_per_atom": -2.199, "structure_is_from": "the Materials Project"}, {"formula": "SbPO4", "space_group": "P2_1/m", "share_of_atoms": 0.233, "formation_energy_eV_per_atom": -2.124, "structure_is_from": "the Materials Project"}, {"formula": "FeSb3(PO4)6", "space_group": "R3", "share_of_atoms": 0.189, "formation_energy_eV_per_atom": -2.158, "structure_is_from": "Alexandria"}, {"formula": "VPO4", "space_group": "Cmcm", "share_of_atoms": 0.167, "formation_energy_eV_per_atom": -2.574, "structure_is_from": "the Materials Project"}], "energy_above_that_mixture_meV_per_atom": 41}, "notes_on_the_results": {"notes": ["DFT reaches this structure both by itself and after a learned potential has taken the relaxation's first steps. No distortion of lower symmetry was looked for, except any that an order of spins or orbitals brings, so the crystal may be unstable against one.", "The crystal's structure is within 0.1 Å of space group R3.", "The crystal's relaxation began in space group R3 with 36 atoms in the primitive cell, and didn't keep that symmetry.", "Through its 6 O, each Fe shares a face with 1 Sb, and corners with 6 P. Through its 6 O, V shares a face with 1 Sb, and corners with 6 P. Through its 6 O, Sb1 shares faces with 2 Fe, and corners with 6 P. Through its 6 O, Sb2 shares faces with 1 Fe and 1 V, and corners with 6 P. Through its 4 O, each P shares corners with 3 Fe, 1 V and 2 Sb.", "No other structure of this formula was found to lie lower.", "Occupations of the d shells' natural orbitals, out of 1 for each spin, with U = 2.5 eV on Fe and 1 eV on V: Fe1, majority 1.00, 0.99 × 4 and minority 0.22, 0.21, 0.11 × 2, 0.08; Fe2, majority 0.99 × 5 and minority 0.20 × 2, 0.09 × 2, 0.08; Fe3, majority 1.00, 0.99 × 4 and minority 0.21 × 2, 0.12, 0.11, 0.09; V, majority 0.98 × 2, 0.22, 0.20, 0.13 and minority 0.19, 0.18, 0.09, 0.07, 0.06.", "The electrons with a U may settle in several states, and this is the lowest that a search found in this cell. The orbitals with a U have less symmetry than the starting structure, and the atoms were free to follow.", "The band gap runs from the top of the valence bands at a point near k = (0.12, 0.25, 0.2) in the minority spin to the bottom of the conduction bands at the zone-boundary point k = (0, 0, 0.5) in the other. At their nearest, the two edges' k-points lie 0.29 Å⁻¹ apart. The least direct gap within one spin lies at the zone-boundary point k = (0, 0, 0.5). Here k is in the reciprocal axes of the conventional cell."]}, "run_times": {"relaxation_and_ground_state": ["The learned potential PET-OMat, first guess at the structure, which DFT may not use (36 atoms): 12 s on 4 vCPUs (AMD EPYC).", "r²SCAN+U single point, 2 runs (36 atoms, 3×3×3 k-mesh, spin-polarised): 35 to 38 s each on 16 vCPUs.", "r²SCAN+U search for the lowest filling of the orbitals, 2 runs (36 atoms, 9 k-points, spin-polarised, light settings): 18 min each on 4 vCPUs (AMD EPYC).", "r²SCAN+U search for the lowest filling of the orbitals, 3 runs (36 atoms, 8 k-points, spin-polarised, light settings): 33 s to 6.1 min each on 16 vCPUs (AMD EPYC), summing to 12 min.", "r²SCAN+U single point, 55 runs: from 20 s (36 atoms, 3×3×3 k-mesh, light settings) to 4.7 min (72 atoms, 48 k-points, spin-polarised) on 16 vCPUs, summing to 43 min.", "r²SCAN+U relaxation, 12 runs (36 atoms): from 47 s (16 k-points, spin-polarised, 7 steps) to 4.0 min (3×3×3 k-mesh, spin-polarised, 11 steps) on 16 vCPUs (AMD EPYC), summing to 30 min.", "r²SCAN+U single point with band energies, 3 runs (36 atoms, spin-polarised): from 42 s (3×3×3 k-mesh, bands at 20 k-points) to 3.3 min (108 k-points, bands at 122 k-points) on 16 vCPUs (AMD EPYC), summing to 5.9 min.", "r²SCAN+U+SOC single point with band energies (36 atoms, 3×3×3 k-mesh, bands at 20 k-points): 2.0 min on 16 vCPUs (AMD EPYC).", "Together these used 27 vCPU-hours."]}}